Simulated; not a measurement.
{"material": "amorphous SiO₂/largely crystalline HfO₂ with an oxide layer of 75% Al and 25% Ba", "family": "dipole layers between amorphous silica and largely crystalline hafnia", "design": {"dopant": "Ba", "codopant": "Al", "share": 75}, "added_cations_1e14_per_cm2": {"Al": 5.44, "Ba": 1.81}, "method": "Learned potentials made this structure. NEP89 quenched the two films, and PET-MAD relaxed them, and then, with every mass set to 25 u, melted the middle of the stack at 5000 K, held it at 3200 K for 4.5 ps, cooled it to 1400 K in 9 ps and then to 100 K, and relaxed it. r²SCAN at 500 eV (PAW, Γ point, dipole correction) then relaxed it for up to 12 steps, towards 0.12 eV/Å. Atoms tagged 0 stayed where the potentials put them, and those tagged 2 moved as one body. The undoped stacks' and crystalline oxides' values were calculated beforehand in the DFT code, with the same PAW files. A threshold shift is the vacuum step of a blank, which is the same stack with a layer of HfO₂, less this stack's.", "check_against_measurements": "This method missed its check: for six elements, differences between mean shifts were 0.32 V off, where 0.25 was allowed and predicting no change gives 0.44. That supports a large change's direction, and not its size. The other quantities are unchecked. Measured with Al alone, in other stacks: +40 mV for each 10¹⁴/cm² (Suarez-Segovia et al., IEEE Electron Device Letters), and +0.12 V for 0.56 nm of its oxide (Zheng et al., IEEE Transactions on Electron Devices, 2022). No measured shift was compared for Ba.", "limits": "There is no silicon channel, gate metal or fixed charge, and the layer was put at the interface by hand. The potentials have no explicit long-range electrostatics. PET-MAD's energies favour large dipoles more than r²SCAN's do, so it probably exaggerates differences between layers. The slab's free faces can set its gap. The melt's height is fixed by an assumed volume for each oxide, which the added thickness mostly repeats.", "note": "This is one small glass. Its step scatters from glass to glass by 0.6 to 1.2 V, depending on the layer, so only the mean of many is a prediction. A state's shares are as the DFT code divides it among the atoms, and another division would give other shares.", "zero_of_the_shifts": "The blank only adds HfO₂ to HfO₂, which should shift nothing, yet its vacuum step lies 0.26 ± 0.05 V from that of the stack with no layer, for an unknown cause. So the zero of these shifts is unsure by about that much, and those from the blank were mostly more negative than the measured ones.", "threshold_shift_of_all_cells_V": {"mean": -0.43, "standard_error": 0.08, "cells": 127, "mean_from_the_stack_with_no_layer": -0.165}, "r2SCAN": {"vacuum_step_hafnia_less_silica_eV": -1.142, "slab_gap_eV": 3.487, "highest_filled_state_shares": {"O": 0.94, "Si": 0.05, "Hf": 0.0, "Ba": 0.01, "Al": 0.0}, "lowest_empty_state_shares": {"O": 0.55, "Si": 0.41, "Hf": 0.0, "Ba": 0.0, "Al": 0.03}, "threshold_shift_V": -0.553, "largest_force_left_eV_per_angstrom": 0.412, "dopants": {"Al": {"effective_coordination_number": 3.75, "oxygen_bond_angstrom": 1.776, "share_of_its_oxygens_on_Si": 0.58, "share_of_its_oxygens_on_Hf": 0.37}, "Ba": {"effective_coordination_number": 5.48, "oxygen_bond_angstrom": 2.692, "share_of_its_oxygens_on_Si": 0.69, "share_of_its_oxygens_on_Hf": 0.31}}, "Si_O_Si_bridges": 40, "oxygens_on_one_Si": 16, "O_O_bonds": 0}, "structure_from_the_learned_potentials": {"cell_angstrom": [10.5, 10.5, 29.0], "elements": "O O O O O Si Si O O O O O O O Si O O Si O O O Si Si Si Si O O Si O O O Si O Si O O O O O O O Si O O O Si O Si O O Si Si O O Si O Si O O Si Si O O O Si O Si O O Si O Si O O O O Hf Hf O Hf Hf O O O O O O O O Hf O O Hf Hf O Hf O Hf Hf O O O Hf O Hf Hf O Hf O Hf O O O O Hf O Hf Hf O Hf O Hf O Hf O O O O O O O O O O O O O O O Hf Hf Hf O O Ba Al Al Al O Al O O O O Al O Al O O O Ba O O", "tags": "0001000011000001111000010111010011111001001001101011111011010011100111102112122122111112222121222111112112221121221212221112111222121122212121121111111111111111111", "positions_angstrom": [[8.595, 2.858, 5.35], [7.49, 2.323, 7.661], [4.572, 2.184, 7.945], [4.276, 6.966, 12.241], [8.938, 7.068, 8.602], [7.246, 3.088, 6.252], [4.482, 1.883, 6.356], [7.182, 4.684, 6.534], [5.752, 3.591, 9.787], [3.207, 2.595, 10.386], [0.291, 10.341, 8.015], [3.583, 8.041, 5.898], [9.866, 8.601, 6.309], [5.073, 6.066, 6.463], [10.054, 2.414, 5.953], [10.278, 4.526, 11.956], [1.78, 6.194, 12.028], [4.59, 2.287, 9.55], [1.565, 2.474, 16.029], [5.875, 2.416, 5.672], [7.478, 7.368, 6.5], [3.532, 6.531, 6.503], [8.811, 2.454, 8.583], [3.901, 8.573, 12.272], [6.568, 6.095, 7.037], [8.435, 3.743, 9.577], [0.468, 2.431, 10.493], [5.27, 4.133, 16.27], [2.935, 6.519, 8.023], [3.405, 5.317, 10.182], [10.207, 0.818, 5.615], [3.209, 9.513, 6.486], [3.579, 4.474, 12.807], [8.991, 9.381, 11.773], [2.141, 0.315, 9.944], [1.657, 1.117, 12.351], [8.887, 1.14, 9.472], [2.65, 5.409, 5.689], [6.499, 6.269, 8.658], [3.93, 3.432, 15.699], [4.184, 0.282, 6.111], [2.167, 3.931, 6.23], [0.887, 5.433, 9.627], [8.343, 9.506, 8.127], [10.048, 2.59, 7.563], [8.551, 7.013, 10.257], [5.716, 5.657, 16.045], [9.527, 10.202, 9.025], [7.593, 5.731, 10.741], [0.786, 3.398, 5.526], [3.354, 5.653, 11.813], [1.859, 1.676, 10.814], [9.942, 9.609, 10.44], [3.903, 8.938, 10.669], [0.501, 5.734, 11.175], [2.064, 4.099, 7.864], [3.524, 10.042, 9.561], [2.436, 8.869, 12.852], [1.741, 9.798, 5.891], [6.895, 4.768, 9.635], [8.673, 8.107, 7.333], [3.147, 9.31, 8.088], [9.944, 6.918, 11.045], [4.957, 9.257, 13.294], [7.679, 1.318, 13.193], [3.262, 2.797, 5.825], [2.335, 5.307, 8.935], [7.94, 8.244, 11.152], [4.756, 0.654, 9.778], [3.125, 1.995, 16.049], [7.952, 10.453, 12.306], [0.245, 10.005, 6.425], [4.004, 2.726, 23.583], [8.262, 1.776, 17.565], [5.142, 2.767, 19.995], [1.562, 2.725, 23.643], [9.149, 1.076, 19.394], [2.712, 4.474, 23.218], [9.212, 7.974, 21.629], [0.954, 9.526, 18.084], [0.123, 6.224, 22.119], [9.253, 9.729, 23.579], [5.138, 6.13, 19.902], [2.635, 6.21, 19.852], [3.091, 1.61, 17.65], [5.074, 9.665, 19.932], [9.194, 3.832, 15.453], [9.252, 2.729, 23.582], [6.811, 2.726, 23.636], [2.711, 0.974, 23.217], [6.492, 0.977, 21.818], [7.812, 6.309, 19.795], [7.958, 4.476, 23.21], [3.682, 4.432, 19.565], [1.562, 9.723, 23.642], [0.125, 2.726, 22.113], [9.214, 0.982, 21.625], [1.264, 2.757, 18.188], [3.934, 0.997, 19.482], [7.849, 9.953, 19.165], [4.941, 7.909, 17.964], [0.27, 0.958, 18.119], [2.711, 7.973, 23.219], [6.108, 1.291, 13.545], [1.168, 6.159, 18.384], [5.373, 6.227, 22.109], [6.487, 4.477, 21.819], [7.958, 7.975, 23.211], [6.467, 3.019, 16.192], [6.568, 2.718, 18.391], [3.964, 0.977, 21.631], [7.444, 7.876, 17.863], [6.811, 6.227, 23.635], [4.004, 9.729, 23.589], [8.777, 8.097, 19.506], [3.963, 7.98, 21.632], [3.647, 8.046, 19.496], [7.961, 0.977, 23.209], [1.24, 0.975, 21.828], [0.127, 9.724, 22.112], [10.386, 6.142, 19.995], [8.962, 4.532, 19.57], [2.324, 4.523, 18.006], [5.374, 2.726, 22.11], [10.212, 4.542, 17.917], [10.124, 7.818, 18.025], [2.578, 2.675, 19.786], [1.238, 4.477, 21.832], [1.564, 6.224, 23.65], [4.007, 6.227, 23.586], [2.197, 7.867, 18.025], [6.812, 9.727, 23.637], [5.545, 0.966, 18.156], [10.294, 9.651, 19.906], [9.209, 4.482, 21.627], [3.96, 4.48, 21.629], [9.253, 6.226, 23.59], [10.397, 2.824, 19.885], [1.24, 7.97, 21.83], [6.194, 9.532, 17.828], [5.373, 9.727, 22.113], [6.339, 6.228, 18.264], [2.614, 9.926, 19.314], [6.489, 7.977, 21.82], [6.579, 7.369, 14.368], [9.55, 5.238, 16.318], [9.521, 3.132, 11.249], [1.196, 9.996, 12.798], [7.879, 2.708, 19.9], [5.201, 0.115, 14.482], [10.14, 9.254, 12.906], [5.038, 4.238, 17.947], [7.579, 4.585, 18.036], [0.505, 9.257, 16.143], [8.228, 2.454, 15.873], [8.274, 2.49, 12.216], [10.227, 7.715, 16.157], [6.038, 9.736, 15.847], [3.718, 0.838, 15.132], [8.46, 1.313, 14.604], [1.49, 4.247, 14.185], [0.667, 6.165, 16.219], [8.803, 6.769, 15.705]]}, "structure_after_r2SCAN": {"cell_angstrom": [10.5, 10.5, 29.0], "elements": "O O O O O Si Si O O O O O O O Si O O Si O O O Si Si Si Si O O Si O O O Si O Si O O O O O O O Si O O O Si O Si O O Si Si O O Si O Si O O Si Si O O O Si O Si O O Si O Si O O O O Hf Hf O Hf Hf O O O O O O O O Hf O O Hf Hf O Hf O Hf Hf O O O Hf O Hf Hf O Hf O Hf O O O O Hf O Hf Hf O Hf O Hf O Hf O O O O O O O O O O O O O O O Hf Hf Hf O O Ba Al Al Al O Al O O O O Al O Al O O O Ba O O", "tags": "0001000011000001111000010111010011111001001001101011111011010011100111102112122122111112222121222111112112221121221212221112111222121122212121121111111111111111111", "positions_angstrom": [[8.595, 2.858, 5.35], [7.49, 2.323, 7.661], [4.572, 2.184, 7.945], [4.427, 6.924, 12.083], [8.938, 7.068, 8.602], [7.246, 3.088, 6.252], [4.482, 1.883, 6.356], [7.182, 4.684, 6.534], [5.797, 3.562, 9.779], [3.272, 2.476, 10.506], [0.291, 10.341, 8.015], [3.583, 8.041, 5.898], [9.866, 8.601, 6.309], [5.073, 6.066, 6.463], [10.054, 2.414, 5.953], [10.314, 4.597, 11.904], [1.932, 6.121, 11.954], [4.608, 2.244, 9.568], [2.006, 2.409, 15.584], [5.875, 2.416, 5.672], [7.478, 7.368, 6.5], [3.532, 6.531, 6.503], [8.811, 2.454, 8.583], [3.979, 8.51, 12.158], [6.568, 6.095, 7.037], [8.481, 3.787, 9.513], [0.592, 2.366, 10.713], [5.728, 4.128, 15.698], [2.935, 6.519, 8.023], [3.466, 5.227, 10.09], [10.207, 0.818, 5.615], [3.209, 9.513, 6.486], [3.878, 4.43, 12.634], [9.199, 9.325, 11.722], [2.168, 0.253, 9.986], [1.756, 0.918, 12.519], [8.951, 1.16, 9.489], [2.65, 5.409, 5.689], [6.499, 6.269, 8.658], [4.413, 3.343, 15.179], [4.184, 0.282, 6.111], [2.167, 3.931, 6.23], [0.894, 5.464, 9.601], [8.343, 9.506, 8.127], [10.048, 2.59, 7.563], [8.606, 7.005, 10.253], [6.161, 5.653, 15.47], [9.527, 10.202, 9.025], [7.634, 5.735, 10.732], [0.786, 3.398, 5.526], [3.524, 5.615, 11.695], [1.94, 1.504, 10.99], [10.049, 9.511, 10.347], [3.906, 8.839, 10.563], [0.584, 5.782, 11.154], [2.064, 4.099, 7.864], [3.539, 10.012, 9.545], [2.591, 8.77, 12.892], [1.741, 9.798, 5.891], [6.926, 4.756, 9.63], [8.673, 8.107, 7.333], [3.147, 9.31, 8.088], [10.02, 6.955, 11.03], [5.189, 9.203, 12.979], [7.872, 1.34, 12.907], [3.262, 2.797, 5.825], [2.335, 5.307, 8.935], [8.028, 8.224, 11.184], [4.792, 0.602, 9.74], [3.573, 1.97, 15.564], [8.217, 10.538, 11.999], [0.245, 10.005, 6.425], [4.542, 2.777, 22.975], [8.761, 1.806, 17.041], [5.652, 2.817, 19.41], [2.101, 2.776, 23.035], [9.651, 1.115, 18.815], [3.25, 4.525, 22.61], [9.75, 8.025, 21.021], [1.51, 9.618, 17.443], [0.662, 6.275, 21.511], [9.791, 9.78, 22.971], [5.662, 6.146, 19.306], [3.139, 6.281, 19.209], [3.592, 1.672, 17.168], [5.584, 9.698, 19.326], [9.687, 3.844, 14.941], [9.79, 2.78, 22.973], [7.349, 2.777, 23.028], [3.249, 1.025, 22.608], [7.03, 1.028, 21.21], [8.335, 6.345, 19.201], [8.496, 4.527, 22.602], [4.184, 4.492, 18.976], [2.1, 9.774, 23.034], [0.663, 2.777, 21.505], [9.753, 1.034, 21.017], [1.767, 2.813, 17.679], [4.46, 1.045, 18.916], [8.4, 9.981, 18.644], [5.455, 7.919, 17.396], [0.764, 0.998, 17.531], [3.249, 8.024, 22.611], [6.328, 1.278, 13.292], [1.686, 6.23, 17.706], [5.912, 6.278, 21.501], [7.026, 4.528, 21.211], [8.497, 8.026, 22.603], [6.963, 3.056, 15.653], [7.06, 2.766, 17.839], [4.502, 1.028, 21.023], [7.971, 7.916, 17.317], [7.35, 6.278, 23.026], [4.543, 9.78, 22.98], [9.366, 8.109, 18.885], [4.501, 8.031, 21.024], [4.143, 8.086, 18.884], [8.499, 1.028, 22.6], [1.778, 1.026, 21.219], [0.665, 9.775, 21.504], [10.892, 6.298, 19.326], [9.465, 4.591, 18.971], [2.816, 4.564, 17.414], [5.912, 2.777, 21.502], [10.716, 4.614, 17.332], [10.645, 8.019, 17.268], [3.087, 2.749, 19.26], [1.776, 4.528, 21.224], [2.102, 6.275, 23.041], [4.545, 6.278, 22.977], [2.713, 7.942, 17.365], [7.35, 9.778, 23.029], [6.068, 1.008, 17.606], [10.886, 9.659, 19.277], [9.747, 4.533, 21.018], [4.498, 4.531, 21.021], [9.791, 6.276, 22.982], [10.91, 2.875, 19.3], [1.778, 8.022, 21.222], [6.714, 9.551, 17.334], [5.911, 9.778, 21.505], [6.855, 6.272, 17.668], [3.121, 9.967, 18.706], [7.028, 8.028, 21.212], [6.961, 7.348, 13.741], [9.984, 5.303, 15.753], [9.632, 3.182, 11.212], [1.337, 9.846, 13.397], [8.393, 2.777, 19.333], [5.496, 0.013, 14.125], [10.236, 9.1, 12.928], [5.528, 4.251, 17.374], [8.1, 4.63, 17.427], [1.085, 9.351, 15.252], [8.696, 2.504, 15.387], [8.254, 2.634, 12.014], [10.702, 7.783, 15.416], [6.47, 9.704, 15.387], [4.0, 0.685, 14.751], [8.827, 1.283, 14.204], [1.712, 3.974, 13.726], [1.12, 6.225, 15.6], [9.248, 6.811, 15.125]]}, "run_times": ["melt and quench of 2 cells with the learned potential PET-MAD, 64 runs (163 atoms): 2,420 to 5,878 s each on 4 vCPUs (AMD EPYC, Intel Xeon).", "r²SCAN relaxation, 127 runs (163 atoms): 106 to 1,000 s each on 16 vCPUs (AMD EPYC, Intel Xeon).", "HSE06 single point, 4 runs (163 atoms): 404 to 1,352 s each on 16 vCPUs (AMD EPYC, Intel Xeon)."]}